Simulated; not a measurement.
{"formula": "SrEu2V2O8", "space_group": "R-3m", "property": "refractive index and optical absorption", "method": {"name": "r²SCAN by independent particles, moved to HSE06's gap, without excitons, local fields, phonons or spin–orbit coupling", "program": "dft", "known_error": "We have no test on magnets, and in our tests on 54 other crystals with direct gaps over 1.2 eV, it missed the refractive index measured below the gap by 3% on average."}, "notes": ["The onsets share the error of HSE06's gap. In our tests on three rock-salt chalcogenides of divalent europium, HSE06's gap was 1 to 1.5 eV narrower than the measured one, and we have no test on its other compounds.", "Coordinates of k are in the reciprocal axes of the conventional cell.", "The remaining notes are on the crystal's structure and ground state.", "r²SCAN can make the volume of a compound of divalent Eu 5% too small.", "r²SCAN puts europium's filled 4f states too high, so the real gap may be much wider than r²SCAN's.", "r²SCAN can choose the wrong magnetic order, or give one to a crystal that really has none."], "caution": "Some of these results are doubtful; see the notes after them.", "structure": {"cell": {"a": 5.578, "c": 19.855}, "sites": [["Sr", "3a", 0, 0, 0], ["Eu", "6c", 0, 0, 0.2011], ["V", "6c", 0, 0, 0.4064], ["O", "6c", 0, 0, 0.3206], ["O", "18h", 0.166, 0.834, 0.1028]], "relaxed_in": "r²SCAN", "starting_structure": "a calculated one from the Open Quantum Materials Database"}, "values": {"refractive_index_at_long_wavelengths": 2.43, "electronic_permittivity": 5.9, "refractive_index_at_589_nm": 2.99, "refractive_index_at_589_nm_by_polarisation": {"across c": 2.67, "along c": 3.55}, "birefringence_at_long_wavelengths": 0.312, "birefringence_at_589_nm": 0.881, "abbe_number": null, "onset_of_direct_absorption_at_1_per_μm_eV": 1.73, "onset_above_band_gap_eV": 0.06, "onset_of_direct_absorption_at_10_per_μm_eV": 1.83, "direct_absorption_at_589_nm_per_μm": 42, "efficiency_of_an_ideal_solar_cell_0.5_μm_thick_by_direct_absorption_percent": 24.2}, "ground_state": {"method": "r²SCAN", "program": "dft", "energy_above_hull_meV_per_atom": 12, "magnetic_order": "ferromagnetic"}, "notes_on_the_results": {"notes": ["Every transition is moved up by 1.35 eV, which makes the least direct gap 1.73 eV, as in HSE06. The band gap in HSE06 is 1.68 eV, and without phonons nothing is absorbed between the two.", "The transition across r²SCAN's least direct gap, at the zone-boundary point k = (0.5, 0, 0.5), is weak: its Kane energy 2|p|²/m is 0.03 eV, as a mean over polarisations (0.01 across c and 0.08 along c). That is summed over the 5 transitions within about 0.03 eV of the lowest. No transition at that point up to 3.0 eV higher has a mean Kane energy of 1 eV. But absorption is strong just above that gap, so the transition across the least direct gap doesn't describe the edge.", "The polarisations' onsets lie close together: their spread, from where one reaches 1 per μm to where all do, is 0.01 eV.", "Up to 9 eV, the mean ε₂, smoothed by 0.1 eV, has 5 peaks, of which the lowest in energy and the most prominent are 10 at 2.1 eV, 2.1 at 3.3 eV, 4.9 at 6.1 eV and 5.3 at 7.6 eV.", "Light of 589 nm lies above the direct gap, so the index there is the real part of a complex one, which we haven't tested and which can change fast with the wavelength. The mean index doesn't rise from 656 nm to 486, where it is 3.70 and 0.63, so it has no Abbe number.", "Sunlight (AM1.5G) offers 23.2 mA/cm² above the band gap of 1.68 eV, of which a film 500 nm thick on a mirror, with no reflection at its front, absorbs 19.2 by direct transitions. With only the radiative loss of a perfect absorber with that gap, a film's efficiency would be 24.2%. That is as uncertain as the absorption near the edge.", "The shift exceeds the gap that it corrects, so the strength of the absorption near the edge is uncertain. Where that absorption is strong, the index is uncertain too, even at long wavelengths. In a magnet one shift for all transitions is crude, and those within an ion's own shell, which colour many such crystals, are missing. r²SCAN misplaces the f levels of Eu, so the transitions from or to them are unreliable."]}, "run_times": {"this_property": ["HSE06 single point with band energies (13 atoms, 50 k-points, bands at 4 k-points, spin-polarised): 63 s on 16 vCPUs (Intel Xeon).", "r²SCAN single point with independent-particle optics (13 atoms, 242 k-points, 121-point k-mesh for the optics, 144 bands, k·p interpolation between the k-points, spin-polarised): 1.9 min on 4 vCPUs (Intel Xeon).", "r²SCAN single point with independent-particle optics (13 atoms, 242 k-points, 1 k-point for the optics, 55 empty bands, spin-polarised): 2.0 min on 4 vCPUs (Intel Xeon).", "Together these used 32 vCPU-minutes."]}}